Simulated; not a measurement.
{"formula": "LiCeCuP2", "space_group": "P3m1", "property": "spin–orbit splittings at the band edges", "method": {"name": "r²SCAN with spin–orbit coupling", "program": "dft", "known_error": "In our tests on 11 semiconductors with no atom heavier than tellurium, r²SCAN's split-off energies were typically 5% under the measured ones (in Carrier and Wei, arXiv:cond-mat/0403409), while its gaps are usually too narrow, and its spin splittings have had only one test against measurement (Sakano et al., arXiv:1205.3005)."}, "notes": ["The bands, and so the gap, were made self-consistent with spin–orbit coupling, with no atom moved.", "Coordinates of k are in the reciprocal axes of the conventional cell.", "The remaining notes are on the crystal's structure and ground state.", "r²SCAN leaves the 4f electron of trivalent Ce at the Fermi level, which can make an insulator a metal. A partly filled 4f shell has several states in r²SCAN, and a calculation can end in one that is up to 0.1 eV per atom above the lowest."], "caution": "Some of these results are doubtful; see the notes after them.", "structure": {"cell": {"a": 4.027, "c": 6.456}, "sites": [["Li", "1a", 0, 0, 0], ["Ce", "1b", "1/3", "2/3", 0.382], ["Cu", "1c", "2/3", "1/3", 0.7494], ["P", "1a", 0, 0, 0.6312], ["P", "1c", "2/3", "1/3", 0.1252]], "relaxed_in": "r²SCAN", "starting_structure": "a calculated one, made by putting other elements into a structure from the Materials Project or the Crystallography Open Database and relaxing it with the learned potential PET-OMat"}, "values": {"r²SCAN_gap_without_the_coupling_eV": 0.55, "r²SCAN_gap_with_the_coupling_eV": 0.46, "valence_top_at": "near k = (0.01, 0.01, 0)", "conduction_bottom_at": "near k = (0.04, 0.03, 0.5)", "valence_spin_splitting_meV": 11, "valence_spin_splitting_coefficient_α_eV_Å": 0.17, "conduction_spin_splitting_meV": 8, "conduction_spin_splitting_coefficient_α_eV_Å": "under 0.05"}, "ground_state": {"method": "r²SCAN", "program": "dft", "energy_above_hull_meV_per_atom": 33, "magnetic_order": "none"}, "notes_on_the_results": {"notes": ["r²SCAN's gap with the coupling, 0.46 eV, is well under HSE06's with spin–orbit coupling, 1.08, which can make the spin splittings many times too large.", "Without the coupling, the valence edge at Γ has three levels within 282 meV. With it, the second pair of levels there lies 90 meV lower than the first, and the third 337 meV lower. The closest fit to one threefold level has a split-off energy of 119 meV, with the reverse of the coupling's sign in p orbitals. That doesn't count as a value, since unrelated levels can fit an energy so far under their spread by chance.", "Without the coupling, the conduction edge at A has three levels within 259 meV. With it, the second pair of levels there lies 282 meV higher than the first, and the third 348 meV higher. The closest fit to one threefold level has a split-off energy of 178 meV. That doesn't count as a value, since they may be unrelated f levels of Ce.", "Spins at the valence edge: the band's two branches lie 11 meV apart. The edge lies 0.033 Å⁻¹ from Γ, where time reversal makes them meet, and 1.1 meV higher than the band there. Near Γ they part by 2αk, with a linear coefficient α of 0.17 eV Å across [0 0 1] and next to nothing along it. The two branches carry next to no spin. What they have is about 2% of a full spin, and its share on one axis, 50%, doesn't count.", "Spins at the conduction edge: the band's two branches lie 8.3 meV apart. The edge lies 0.109 Å⁻¹ from A, where time reversal makes them meet, and 1.4 meV lower than the band there. Near A they have no splitting that is linear in k, or one with a coefficient under 0.05 eV Å. The fit gives about 0.041, which is too small to be resolved here.", "The remaining notes are on the crystal's structure and ground state.", "At its size, the gap in r²SCAN is typically 20 to 40% too narrow, by our tests, and can be under half the real one.", "Its Ce comes out tetravalent, with no moment, which is doubtful in a compound without N, O, F or Cl: in our tests Ce was trivalent in all 30 such compounds that had a gap and a measured structure, though most of their formulas ask for that. So the real crystal, if it exists, may have moments on Ce, and then a narrower gap or none, whatever the method's usual error."]}, "run_times": {"this_property": ["r²SCAN+SOC single point with band energies (5 atoms, 240 k-points, with a search for the band edges over many further k-points): 10 s on 16 vCPUs (Intel Xeon)."]}}